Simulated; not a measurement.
{"formula": "MgS", "space_group": "P6_3mc", "property": "relaxed structure and formation energy", "method": {"name": "r²SCAN", "program": "dft", "known_error": "On compounds other than oxides and halides in our tests, it missed measured formation enthalpies by 0.06 eV per atom and volumes by 1.6% on average. Its competing phases and elements may have used any of our builds. Put on one zero, their energies agreed within 0.13 meV per atom in nine of ten, but about one magnetic run in fifty ended in another state."}, "notes": ["A learned potential took the relaxation's first steps, and DFT finished it. No distortion of lower symmetry was looked for, except any that an order of spins or orbitals brings, so the crystal may be unstable against one.", "The hull is built from a list of measured and predicted phases of these elements, in the same method. Most of those were relaxed by a learned potential and then loosely by DFT, which in a few left the potential's cell as it was.", "A label such as Mg1 counts that element's sites, in the structure's order.", "The formation energy is relative to hcp Mg and orthorhombic S₈.", "The gap in r²SCAN is typically 20 to 30% too narrow, by our tests."], "values": {"formation_energy_eV_per_atom": -1.648, "energy_above_hull_meV_per_atom": 29, "cohesive_energy_eV_per_atom": 3.98, "band_gap_eV": 4.14, "gap_is_direct": true, "least_direct_gap_eV": 4.14, "density_g_per_cm3": 2.06, "volume_Å3_per_atom": 22.69, "magnetic_order": "none", "dimensions_of_bonding": 3, "is_polar": true, "nearest_neighbours_Å": {"Mg–S": 2.45}, "neighbours": {"Mg1": "4 S at 2.45 Å [MgS₄ tetrahedron]", "Mg2": "4 S (3 at 2.45 and 1 at 2.46 Å) [MgS₄ tetrahedron]", "Mg3": "4 S (3 at 2.45 and 1 at 2.46 Å) [MgS₄ tetrahedron]", "S1": "4 Mg at 2.45 Å", "S2": "4 Mg (3 at 2.45 and 1 at 2.46 Å)", "S3": "4 Mg (3 at 2.45 and 1 at 2.46 Å)"}, "shortest_distances_of_other_pairs_Å": {"Mg–Mg": 3.99}, "lowest_mixture_of_other_formulas": [{"formula": "MgS2", "space_group": "Pa-3", "share_of_atoms": 0.75, "formation_energy_eV_per_atom": -1.113, "structure_is_by_analogy": true}, {"formula": "Mg", "share_of_atoms": 0.25}], "energy_above_that_mixture_meV_per_atom": -813}, "measured": ["Measured on MgS (Fm-3m): cohesive energy 3.83 eV per atom (heats of formation).", "Measured on MgS (Fm-3m): cohesive energy 185 kcal/mol (298 K).", "Measured on MgS (Fm-3m): density 2.68 g/cm³ (pycnometry).", "Measured on MgS (Fm-3m): formation enthalpy -346 kJ/mol (298.15 K).", "Measured on MgS (niningerite, Fm-3m): formation enthalpy -348 kJ/mol (298.15 K).", "Measured on MgS (Fm-3m): volume 17.61 Å³/atom (diffraction)."], "structure": {"cell": {"a": 4.011, "c": 19.543}, "sites": [["Mg", "2a", 0, 0, 0], ["Mg", "2b", "1/3", "2/3", 0.166], ["Mg", "2b", "1/3", "2/3", 0.833], ["S", "2a", 0, 0, 0.1253], ["S", "2b", "1/3", "2/3", 0.2916], ["S", "2b", "1/3", "2/3", 0.9586]], "relaxed_in": "r²SCAN", "before_relaxation": {"source": "a calculated one from the Alexandria database", "space_group": "P6_3mc", "cell": {"a": 4.038, "c": 19.634}, "sites": [["Mg", "2a", 0, 0, 0], ["Mg", "2b", "1/3", "2/3", 0.166], ["Mg", "2b", "1/3", "2/3", 0.833], ["S", "2a", 0, 0, 0.1255], ["S", "2b", "1/3", "2/3", 0.2918], ["S", "2b", "1/3", "2/3", 0.9588]]}}, "notes_on_the_results": {"notes": ["Through its 4 S, each Mg shares corners with 12 Mg (Mg–S–Mg 109 to 110°).", "The crystal lies 29 meV per atom above another structure of this formula, a measured one (COD 9008672) in space group Fm-3m. That structure has a formation energy of −1.677 eV per atom and 17.7 Å³ per atom, and is listed with 2 atoms in its primitive cell. On its own mesh of k-points, that structure's gap is 3.5 eV in r²SCAN.", "No moments survive from a start with parallel spins.", "The band gap is direct, at Γ."]}, "run_times": {"relaxation_and_ground_state": ["The learned potential PET-MAD, first guess at the structure, which DFT may not use (12 atoms): 12 s on 4 vCPUs (AMD EPYC).", "r²SCAN single point, 2 runs (12 atoms): 14 s (162 k-points) and 20 s (72 k-points, spin-polarised) on 4 vCPUs (AMD EPYC).", "r²SCAN relaxation (12 atoms, 72 k-points, 4 steps): 15 s on 4 vCPUs (AMD EPYC).", "r²SCAN single point with band energies, 2 runs (12 atoms, 72 k-points): 10 s (bands at 3 k-points) and 21 s (bands at 46 k-points) on 4 vCPUs (AMD EPYC).", "Together these used 6.1 vCPU-minutes."]}}